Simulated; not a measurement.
{"formula": "YAu2Sb", "space_group": "I4/mmm", "property": "relaxed structure and formation energy", "method": {"name": "r²SCAN", "program": "dft", "known_error": "On compounds other than oxides and halides in our tests, it missed measured formation enthalpies by 0.06 eV per atom and volumes by 1.6% on average. Its competing phases and elements may have used any of our builds. Put on one zero, their energies agreed within 0.13 meV per atom in nine of ten, but about one magnetic run in fifty ended in another state."}, "notes": ["A learned potential took the relaxation's first steps, and DFT finished it. No distortion of lower symmetry was looked for, except any that an order of spins or orbitals brings, so the crystal may be unstable against one.", "The values with spin–orbit coupling rest on a further run, with no atom moved. All the others leave it out.", "The hull is built from a list of measured and predicted phases of these elements, in the same method. Most of those were relaxed by a learned potential and then loosely by DFT, which in a few left the potential's cell as it was.", "In our tests the cohesive energies of 22 transition metals missed by 0.4 eV per atom on average, and a compound carries its elements' errors in proportion.", "The states at the Fermi level are averaged over about 0.1 eV.", "The formation energy is relative to hcp Y (ferromagnetic in r²SCAN, unlike the real metal; the moments lower that metal by about 40 meV per Y atom), fcc Au and rhombohedral Sb."], "values": {"formation_energy_eV_per_atom": -0.655, "energy_above_hull_meV_per_atom": 128, "cohesive_energy_eV_per_atom": 4.03, "band_gap_eV": 0.0, "states_at_fermi_level_per_eV_per_atom": 0.35, "unenhanced_sommerfeld_coefficient_mJ_per_K2_per_mol_of_atoms": 0.82, "density_g_per_cm3": 11.51, "volume_Å3_per_atom": 21.81, "magnetic_order": "none", "formation_energy_with_spin_orbit_eV_per_atom": -0.648, "band_gap_with_spin_orbit_eV": 0.0, "states_at_fermi_level_with_spin_orbit_per_eV_per_atom": 0.38, "dimensions_of_bonding": 3, "is_polar": false, "nearest_neighbours_Å": {"Au–Sb": 3.13, "Y–Au": 3.13}, "neighbours": {"Y": "8 Au at 3.13 Å and 4 Sb at 3.15 Å [cuboctahedron]", "Au": "4 Y at 3.13 Å, 4 Sb at 3.13 Å and 4 Au at 3.15 Å [cuboctahedron]", "Sb": "8 Au at 3.13 Å and 4 Y at 3.15 Å [cuboctahedron]"}, "lowest_mixture_of_other_formulas": [{"formula": "Y3Au9Sb", "space_group": "P6_3/m", "share_of_atoms": 0.506, "formation_energy_eV_per_atom": -0.724, "structure_is_from": "OQMD"}, {"formula": "Y3Au3Sb4", "space_group": "I-43d", "share_of_atoms": 0.444, "formation_energy_eV_per_atom": -0.932, "structure_is_from": "the Materials Project"}, {"formula": "AuSb2", "space_group": "Pa-3", "share_of_atoms": 0.05, "formation_energy_eV_per_atom": -0.059, "structure_is_from": "the Materials Project"}], "energy_above_that_mixture_meV_per_atom": 128}, "structure": {"cell": {"a": 4.451, "c": 8.804}, "sites": [["Y", "2a", 0, 0, 0], ["Au", "4d", 0, 0.5, 0.25], ["Sb", "2b", 0, 0, 0.5]], "relaxed_in": "r²SCAN", "before_relaxation": {"source": "a calculated one from the Alexandria database", "space_group": "I4/mmm", "cell": {"a": 4.469, "c": 8.902}, "sites": [["Y", "2a", 0, 0, 0], ["Au", "4d", 0, 0.5, 0.25], ["Sb", "2b", 0, 0, 0.5]]}}, "notes_on_the_results": {"notes": ["Another structure of this formula, one built by analogy with a form of PmAu₂Sb, in space group Fm-3m, lies 26 meV per atom above the crystal.", "No lower state came from starting with parallel spins."]}, "run_times": {"relaxation_and_ground_state": ["The learned potential PET-MAD, first guess at the structure, which DFT may not use (4 atoms): 16 s on 4 vCPUs (Intel Xeon).", "r²SCAN single point, 4 runs (4 atoms): from 4 s (5×5×5 k-mesh, spin-polarised) to 6 s (400 k-points, spin-polarised, light settings) on 4 vCPUs (AMD EPYC), summing to 21 s.", "r²SCAN relaxation (4 atoms, 432 k-points, 4 steps): 8 s on 4 vCPUs (AMD EPYC).", "r²SCAN relaxation (4 atoms, 15×15×15 k-mesh, 7 steps): 28 s on 16 vCPUs (Intel Xeon).", "r²SCAN single point with band energies (4 atoms, 600 k-points, bands at 307 k-points): 12 s on 4 vCPUs (AMD EPYC).", "r²SCAN single point with density of states (4 atoms, 2,025 k-points): 13 s on 4 vCPUs (AMD EPYC).", "r²SCAN+SOC single point with density of states (4 atoms, 2,025 k-points): 17 s on 16 vCPUs (AMD EPYC).", "Together these used 17 vCPU-minutes."]}}